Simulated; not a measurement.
{"formula": "KNaMn2F6", "space_group": "Cm", "property": "relaxed structure and formation energy", "method": {"name": "r²SCAN+U (U = 1.7 eV on Mn)", "program": "dft", "known_error": "On oxides and halides with a U in our tests, it missed measured formation enthalpies by 0.03 eV per atom and volumes by 1% on average. Its competing phases and elements may have used any of our builds. Put on one zero, their energies agreed within 0.13 meV per atom in nine of ten, but about one magnetic run in fifty ended in another state."}, "notes": ["A learned potential took the relaxation's first steps, and DFT finished it. No distortion of lower symmetry was looked for, except any that an order of spins or orbitals brings, so the crystal may be unstable against one.", "The hull is built from a list of measured and predicted phases of these elements, in the same method. Most of those were relaxed by a learned potential and then loosely by DFT, which in a few left the potential's cell as it was.", "The energies of the metals with a U, and of O₂, F₂ and Cl₂, each have a shift that is fitted to measured formation enthalpies.", "In our tests on fluorides of Cr and Co, the method favoured the metal's higher valence by about 0.2 eV per metal atom, which bears on the energy above the hull.", "A label such as F1 counts that element's sites, in the structure's order.", "The formation energy is relative to bcc K, bcc Na, Mn's fitted energy and F₂'s fitted energy.", "Our list of phases has no other structure of this formula, so none was compared.", "In our tests on five chlorides and bromides, the gap in r²SCAN with a U was up to 1.5 eV too narrow. We have tested no fluoride, whose gap may be several eV too narrow.", "r²SCAN+U can choose the wrong magnetic order, or give one to a crystal that really has none."], "structure": {"cell": {"a": 8.177, "b": 8.106, "c": 5.79, "beta": 134.08}, "sites": [["K", "2a", 0, 0, 0], ["Na", "2a", 0.4749, 0, 0.0109], ["Mn", "4b", 0.004, 0.2516, 0.5115], ["F", "2a", 0.0555, 0, 0.4913], ["F", "2a", 0.4984, 0, 0.6269], ["F", "4b", 0.2338, 0.3127, 0.4666], ["F", "4b", 0.2679, 0.2074, 0.0113]], "relaxed_in": "r²SCAN+U (U = 1.7 eV on Mn)", "before_relaxation": {"source": "a calculated one from the Alexandria database", "space_group": "Cm", "cell": {"a": 8.313, "b": 8.253, "c": 5.871, "beta": 134.16}, "sites": [["K", "2a", 0, 0, 0], ["Na", "2a", 0.4776, 0, 0.014], ["Mn", "4b", 0.0036, 0.2514, 0.512], ["F", "2a", 0.0458, 0, 0.4816], ["F", "2a", 0.4991, 0, 0.626], ["F", "4b", 0.2353, 0.3102, 0.4714], ["F", "4b", 0.2671, 0.2058, 0.0116]]}}, "values": {"formation_energy_eV_per_atom": -2.987, "energy_above_hull_meV_per_atom": 19, "band_gap_eV": 3.94, "gap_is_direct": false, "least_direct_gap_eV": 4.03, "density_g_per_cm3": 3.44, "volume_Å3_per_atom": 13.79, "magnetic_order": "antiferromagnetic", "kind_of_order_is_decided_in_this_method": true, "net_moment_μB_per_formula_unit": 0.0, "dimensions_of_bonding": 3, "is_polar": true, "nearest_neighbours_Å": {"Mn–F": 2.1, "Na–F": 2.36, "K–F": 2.55}, "neighbours": {"K": "12 F at 2.55 to 3.28 Å", "Na": "6 F at 2.36 to 2.54 Å", "Mn": "6 F (2 at 2.10, 2 at 2.11 and 2 at 2.13 Å) [MnF₆ octahedron, angles 81 to 96°]", "F1": "2 Mn at 2.10 Å (152° apart), 1 Na at 2.54 Å and 1 K at 2.55 Å", "F2": "2 Mn at 2.13 Å (142° apart), 1 Na at 2.36 Å and 2 K at 3.03 Å", "F3 and F4": "2 Mn at 2.10 to 2.13 Å (150 to 160° apart), 1 Na at 2.39 to 2.44 Å and 2 K (1 at 2.69 to 2.73 and 1 at 3.07 to 3.19 Å)"}, "shortest_distances_of_other_pairs_Å": {"Na–Mn": 3.4, "K–Mn": 3.51, "K–Na": 3.84}, "lowest_mixture_of_other_formulas": [{"formula": "NaMnF3", "space_group": "Pnma", "share_of_atoms": 0.5, "formation_energy_eV_per_atom": -2.974, "structure_is_from": "the Materials Project"}, {"formula": "KMnF3", "space_group": "I4/mcm", "share_of_atoms": 0.5, "formation_energy_eV_per_atom": -3.037, "structure_is_from": "the Materials Project"}], "energy_above_that_mixture_meV_per_atom": 19}, "notes_on_the_results": {"notes": ["Through its 6 F, Na shares edges with 4 Mn, and corners with 4 Mn. Through its 6 F, Mn shares edges with 2 Na, and corners with 2 Na and 6 Mn (Mn–F–Mn 142 to 160°). That count leaves out K.", "Occupations of the d shells' natural orbitals, out of 1 for each spin, with U = 1.7 eV on Mn: Mn, majority 1.00 × 3, 0.99 × 2 and minority 0.07 × 2, 0.03 × 3.", "The band gap is indirect, from the zone-boundary point k = (0.5, 0.5, −0.5) to Γ. The least direct gap lies at Γ. Here k is in the reciprocal axes of the conventional cell."]}, "run_times": {"relaxation_and_ground_state": ["The learned potential PET-OMat, first guess at the structure, which DFT may not use (10 atoms): 8 s on 4 vCPUs (Intel Xeon).", "r²SCAN+U single point, 9 runs (spin-polarised): from 20 s (10 atoms, 4×4×4 k-mesh, light settings) to 33 s (20 atoms, 32 k-points, light settings) on 4 vCPUs (Intel Xeon), summing to 3.5 min.", "r²SCAN+U single point, 3 runs (spin-polarised): from 9 s (20 atoms, 32 k-points, light settings) to 22 s (10 atoms, 300 k-points) on 16 vCPUs (Intel Xeon), summing to 51 s.", "r²SCAN+U relaxation (10 atoms, 4×4×4 k-mesh, spin-polarised, 5 steps): 10 s on 16 vCPUs (Intel Xeon).", "r²SCAN+U single point with band energies, 2 runs (10 atoms, 300 k-points, spin-polarised): 26 s (bands at 51 k-points) and 27 s (bands at 230 k-points) on 16 vCPUs.", "Together these used 45 vCPU-minutes."]}}